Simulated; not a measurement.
{"material": "amorphous SiO₂/largely crystalline HfO₂ with an oxide layer of 75% Li and 25% Ca", "family": "dipole layers between amorphous silica and largely crystalline hafnia", "design": {"dopant": "Li", "codopant": "Ca", "share": 25}, "added_cations_1e14_per_cm2": {"Ca": 1.81, "Li": 5.44}, "method": "Learned potentials made this structure. NEP89 quenched the two films, and PET-MAD relaxed them, and then, with every mass set to 25 u, melted the middle of the stack at 5000 K, held it at 3200 K for 4.5 ps, cooled it to 1400 K in 9 ps and then to 100 K, and relaxed it. r²SCAN at 500 eV (PAW, Γ point, dipole correction) then relaxed it for up to 12 steps, towards 0.12 eV/Å. Atoms tagged 0 stayed where the potentials put them, and those tagged 2 moved as one body. The undoped stacks' and crystalline oxides' values were calculated beforehand in the DFT code, with the same PAW files. A threshold shift is the vacuum step of a blank, which is the same stack with a layer of HfO₂, less this stack's.", "check_against_measurements": "This method missed its check: for six elements, differences between mean shifts were 0.32 V off, where 0.25 was allowed and predicting no change gives 0.44. That supports a large change's direction, and not its size. The other quantities are unchecked. No measured shift was compared for Ca. No measured shift was compared for Li.", "limits": "There is no silicon channel, gate metal or fixed charge, and the layer was put at the interface by hand. The potentials have no explicit long-range electrostatics. PET-MAD's energies favour large dipoles more than r²SCAN's do, so it probably exaggerates differences between layers. The slab's free faces can set its gap. The melt's height is fixed by an assumed volume for each oxide, which the added thickness mostly repeats.", "note": "This is one small glass. Its step scatters from glass to glass by 0.6 to 1.2 V, depending on the layer, so only the mean of many is a prediction. A state's shares are as the DFT code divides it among the atoms, and another division would give other shares.", "zero_of_the_shifts": "The blank only adds HfO₂ to HfO₂, which should shift nothing, yet its vacuum step lies 0.26 ± 0.05 V from that of the stack with no layer, for an unknown cause. So the zero of these shifts is unsure by about that much, and those from the blank were mostly more negative than the measured ones.", "threshold_shift_of_all_cells_V": {"mean": -0.872, "standard_error": 0.086, "cells": 127, "mean_from_the_stack_with_no_layer": -0.613}, "r2SCAN": {"vacuum_step_hafnia_less_silica_eV": -0.735, "slab_gap_eV": 3.956, "highest_filled_state_shares": {"O": 0.91, "Si": 0.01, "Hf": 0.06, "Ca": 0.01, "Li": 0.0}, "lowest_empty_state_shares": {"O": 0.4, "Si": 0.0, "Hf": 0.6, "Ca": 0.0, "Li": 0.0}, "threshold_shift_V": -0.925, "largest_force_left_eV_per_angstrom": 0.072, "dopants": {"Ca": {"effective_coordination_number": 4.81, "oxygen_bond_angstrom": 2.345, "share_of_its_oxygens_on_Si": 0.3, "share_of_its_oxygens_on_Hf": 0.7}, "Li": {"effective_coordination_number": 3.34, "oxygen_bond_angstrom": 1.992, "share_of_its_oxygens_on_Si": 0.6, "share_of_its_oxygens_on_Hf": 0.55}}, "Si_O_Si_bridges": 41, "oxygens_on_one_Si": 14, "O_O_bonds": 0}, "structure_from_the_learned_potentials": {"cell_angstrom": [10.5, 10.5, 28.0], "elements": "O O O O O O Si O O O O Si O Si O O O O O O Si Si O O O Si O O Si Si O O Si O O O Si Si O O O Si O Si O Si O O O O O Si Si Si O O Si Si O Si O Si O Si O O O Si O O O Si O Hf Hf O O Hf O Hf Hf O O Hf O O Hf O O O O O Hf Hf Hf O O O O O O Hf O Hf O O O Hf O Hf O Hf Hf Hf O O Hf O O O O O O Hf O O O O O O O O Hf O O O Hf Hf O O Hf Hf O O Ca O Ca Li O Li Li O Li O Li O Li", "tags": "0111001010010010101010111001010000101100101101000110011100100100110111011222112211222222211111112221222212221112211111212111122211211221212221111111111111111", "positions_angstrom": [[5.513, 0.102, 5.676], [9.638, 0.716, 9.987], [2.584, 1.935, 18.822], [6.089, 6.804, 10.525], [1.048, 9.253, 6.439], [4.401, 6.578, 8.564], [4.35, 3.376, 9.818], [0.268, 1.223, 5.634], [5.089, 10.265, 12.414], [9.171, 1.807, 7.621], [7.974, 6.078, 5.506], [7.52, 3.127, 12.565], [6.774, 4.021, 6.485], [9.333, 6.546, 8.248], [8.372, 10.247, 12.264], [2.059, 8.61, 8.753], [0.234, 0.732, 12.362], [5.366, 3.629, 8.566], [9.585, 6.462, 9.843], [2.837, 3.448, 9.126], [5.116, 7.64, 9.515], [8.251, 4.642, 6.285], [4.583, 4.608, 10.851], [9.802, 4.857, 15.284], [7.106, 4.462, 11.617], [6.03, 10.327, 8.69], [4.247, 4.987, 6.522], [6.377, 0.279, 10.187], [10.263, 1.562, 8.773], [2.364, 8.712, 10.327], [8.074, 7.434, 7.693], [4.642, 2.486, 6.267], [9.298, 1.867, 6.0], [9.106, 3.44, 5.563], [8.766, 2.461, 11.672], [2.879, 0.58, 6.175], [5.561, 0.959, 11.467], [3.947, 1.056, 18.909], [4.71, 0.629, 8.149], [7.489, 8.835, 5.58], [3.942, 10.297, 17.841], [4.408, 0.924, 6.559], [1.389, 7.594, 11.033], [1.774, 0.942, 11.945], [7.22, 0.104, 7.636], [5.773, 5.488, 11.558], [5.75, 8.758, 8.452], [9.016, 5.047, 7.674], [2.831, 7.26, 6.619], [1.809, 2.419, 11.242], [2.137, 10.194, 10.901], [1.318, 0.357, 6.555], [1.547, 7.996, 7.345], [1.519, 3.521, 10.118], [6.386, 1.962, 12.482], [1.089, 4.98, 10.704], [7.268, 7.373, 6.26], [4.265, 6.544, 6.942], [10.021, 6.502, 12.432], [5.257, 3.793, 6.954], [1.049, 0.831, 8.092], [0.599, 5.76, 15.572], [5.643, 7.14, 6.3], [7.098, 10.354, 6.024], [4.566, 1.995, 10.646], [3.965, 8.31, 10.482], [0.276, 7.023, 7.628], [9.304, 0.844, 11.614], [5.328, 6.119, 12.937], [0.158, 3.063, 9.313], [8.124, 0.929, 5.362], [0.255, 6.374, 11.038], [4.066, 4.98, 16.903], [0.452, 1.939, 22.207], [0.453, 7.194, 22.205], [5.705, 3.092, 22.628], [8.845, 7.258, 18.094], [3.736, 9.951, 14.119], [9.206, 8.343, 22.63], [9.204, 9.779, 21.101], [0.294, 0.881, 18.432], [0.717, 2.315, 16.999], [2.198, 8.341, 22.631], [7.452, 7.195, 22.21], [7.452, 0.689, 20.62], [3.952, 0.689, 20.618], [2.203, 4.528, 21.108], [5.703, 8.343, 22.638], [9.203, 5.901, 22.579], [5.659, 4.694, 18.97], [6.945, 1.978, 16.716], [7.265, 4.53, 16.861], [9.279, 8.67, 16.605], [2.369, 3.336, 17.35], [7.451, 0.8, 18.411], [2.49, 9.778, 15.6], [7.456, 3.416, 20.814], [3.953, 5.941, 20.623], [0.456, 5.932, 20.626], [7.9, 3.582, 14.03], [0.454, 3.406, 20.816], [3.952, 7.192, 22.21], [5.7, 0.651, 22.575], [2.202, 9.776, 21.1], [0.304, 9.886, 17.042], [0.453, 8.656, 20.807], [2.206, 5.899, 22.58], [5.704, 4.532, 21.104], [8.762, 8.548, 14.787], [5.468, 9.044, 17.189], [9.103, 10.066, 19.02], [5.702, 9.78, 21.106], [9.206, 4.53, 21.107], [7.518, 5.72, 18.418], [5.995, 7.205, 18.189], [9.311, 4.849, 18.981], [5.561, 3.358, 17.277], [6.035, 9.811, 19.049], [2.201, 3.088, 22.636], [9.042, 2.007, 18.167], [3.953, 3.414, 20.819], [1.194, 4.972, 16.889], [2.246, 4.71, 19.01], [4.01, 6.238, 18.417], [5.37, 1.881, 18.77], [9.202, 0.649, 22.574], [3.954, 8.663, 20.821], [0.452, 0.682, 20.622], [0.343, 7.178, 16.482], [1.724, 6.006, 14.484], [7.452, 5.942, 20.626], [7.488, 9.674, 17.025], [2.201, 8.994, 17.342], [9.203, 3.091, 22.633], [5.701, 5.901, 22.578], [3.943, 2.52, 16.472], [7.453, 1.945, 22.203], [0.496, 6.041, 18.484], [7.452, 8.663, 20.819], [2.201, 0.646, 22.572], [3.952, 1.941, 22.204], [8.835, 2.916, 16.065], [1.854, 9.989, 19.05], [9.066, 1.324, 15.176], [3.919, 6.378, 14.746], [5.411, 9.651, 15.279], [7.466, 10.495, 14.401], [1.616, 7.39, 13.235], [2.735, 0.924, 13.19], [4.817, 8.037, 12.29], [8.92, 3.846, 10.2], [3.896, 7.729, 16.883], [9.1, 8.427, 12.956], [3.357, 8.18, 13.443], [7.6, 8.533, 18.955], [2.127, 7.254, 18.599], [9.024, 5.247, 13.67]]}, "structure_after_r2SCAN": {"cell_angstrom": [10.5, 10.5, 28.0], "elements": "O O O O O O Si O O O O Si O Si O O O O O O Si Si O O O Si O O Si Si O O Si O O O Si Si O O O Si O Si O Si O O O O O Si Si Si O O Si Si O Si O Si O Si O O O Si O O O Si O Hf Hf O O Hf O Hf Hf O O Hf O O Hf O O O O O Hf Hf Hf O O O O O O Hf O Hf O O O Hf O Hf O Hf Hf Hf O O Hf O O O O O O Hf O O O O O O O O Hf O O O Hf Hf O O Hf Hf O O Ca O Ca Li O Li Li O Li O Li O Li", "tags": "0111001010010010101010111001010000101100101101000110011100100100110111011222112211222222211111112221222212221112211111212111122211211221212221111111111111111", "positions_angstrom": [[5.513, 0.102, 5.676], [9.668, 0.714, 9.986], [2.671, 2.103, 18.543], [6.129, 6.832, 10.472], [1.048, 9.253, 6.439], [4.401, 6.578, 8.564], [4.347, 3.406, 9.814], [0.268, 1.223, 5.634], [5.163, 10.292, 12.306], [9.171, 1.807, 7.621], [7.974, 6.078, 5.506], [7.571, 3.19, 12.475], [6.774, 4.021, 6.485], [9.333, 6.546, 8.248], [8.365, 10.3, 12.2], [2.059, 8.61, 8.753], [0.268, 0.716, 12.356], [5.366, 3.629, 8.566], [9.581, 6.467, 9.833], [2.837, 3.448, 9.126], [5.116, 7.648, 9.495], [8.251, 4.642, 6.285], [4.604, 4.647, 10.834], [9.85, 4.993, 15.112], [7.165, 4.476, 11.456], [6.03, 10.327, 8.69], [4.247, 4.987, 6.522], [6.437, 0.362, 10.136], [10.263, 1.562, 8.773], [2.38, 8.731, 10.323], [8.074, 7.434, 7.693], [4.642, 2.486, 6.267], [9.298, 1.867, 6.0], [9.106, 3.44, 5.563], [8.832, 2.5, 11.634], [2.879, 0.58, 6.175], [5.614, 1.021, 11.408], [4.011, 1.192, 18.652], [4.71, 0.629, 8.149], [7.489, 8.835, 5.58], [4.001, 10.442, 17.567], [4.408, 0.924, 6.559], [1.388, 7.625, 11.037], [1.791, 0.982, 11.908], [7.22, 0.104, 7.636], [5.839, 5.51, 11.486], [5.75, 8.758, 8.452], [9.016, 5.047, 7.674], [2.831, 7.26, 6.619], [1.76, 2.457, 11.218], [2.16, 10.222, 10.873], [1.318, 0.357, 6.555], [1.547, 7.996, 7.345], [1.501, 3.554, 10.091], [6.438, 2.023, 12.418], [1.078, 5.015, 10.682], [7.268, 7.373, 6.26], [4.265, 6.544, 6.942], [9.944, 6.57, 12.387], [5.257, 3.793, 6.954], [1.049, 0.831, 8.092], [0.649, 5.908, 15.333], [5.643, 7.14, 6.3], [7.098, 10.354, 6.024], [4.567, 2.028, 10.635], [3.977, 8.327, 10.456], [0.276, 7.023, 7.628], [9.344, 0.88, 11.604], [5.482, 6.141, 12.886], [0.157, 3.081, 9.271], [8.124, 0.929, 5.362], [0.242, 6.405, 11.038], [4.141, 5.111, 16.657], [0.526, 2.105, 21.953], [0.527, 7.36, 21.951], [5.779, 3.258, 22.374], [8.886, 7.413, 17.86], [3.801, 10.0, 13.957], [9.28, 8.509, 22.376], [9.278, 9.945, 20.847], [0.362, 1.04, 18.192], [0.748, 2.494, 16.751], [2.272, 8.507, 22.377], [7.526, 7.361, 21.956], [7.526, 0.856, 20.366], [4.026, 0.855, 20.364], [2.277, 4.694, 20.854], [5.777, 8.509, 22.383], [9.277, 6.067, 22.324], [5.728, 4.83, 18.715], [7.029, 2.105, 16.473], [7.34, 4.671, 16.628], [9.355, 8.814, 16.412], [2.442, 3.472, 17.059], [7.515, 0.954, 18.167], [2.462, 9.724, 15.327], [7.53, 3.582, 20.559], [4.027, 6.107, 20.369], [0.53, 6.098, 20.371], [7.895, 3.738, 13.915], [0.528, 3.572, 20.562], [4.026, 7.358, 21.955], [5.774, 0.818, 22.321], [2.276, 9.942, 20.846], [0.382, 10.049, 16.824], [0.527, 8.822, 20.553], [2.28, 6.065, 22.325], [5.778, 4.698, 20.85], [8.789, 8.64, 14.624], [5.534, 9.157, 16.99], [9.177, 10.218, 18.764], [5.776, 9.946, 20.852], [9.28, 4.696, 20.853], [7.59, 5.865, 18.177], [6.072, 7.338, 17.961], [9.394, 5.0, 18.718], [5.641, 3.489, 17.012], [6.086, 9.972, 18.806], [2.275, 3.254, 22.382], [9.107, 2.162, 17.949], [4.027, 3.58, 20.565], [1.318, 5.132, 16.614], [2.32, 4.853, 18.746], [4.074, 6.356, 18.182], [5.428, 2.022, 18.503], [9.276, 0.815, 22.32], [4.028, 8.829, 20.566], [0.526, 0.848, 20.368], [0.401, 7.31, 16.263], [1.76, 6.146, 14.233], [7.526, 6.108, 20.372], [7.552, 9.83, 16.795], [2.256, 9.109, 17.134], [9.277, 3.257, 22.379], [5.775, 6.067, 22.324], [4.025, 2.661, 16.186], [7.527, 2.112, 21.949], [0.585, 6.157, 18.235], [7.526, 8.829, 20.565], [2.275, 0.813, 22.318], [4.026, 2.108, 21.95], [8.948, 3.054, 15.872], [1.953, 10.175, 18.81], [9.153, 1.491, 14.928], [3.967, 6.434, 14.583], [5.462, 9.76, 15.098], [7.504, 10.62, 14.321], [1.72, 7.59, 13.104], [2.815, 1.021, 13.098], [5.005, 8.11, 12.209], [8.933, 3.932, 10.16], [3.962, 7.846, 16.688], [9.072, 8.5, 12.807], [3.482, 8.235, 13.247], [7.667, 8.678, 18.717], [2.185, 7.399, 18.385], [8.866, 5.465, 13.628]]}, "run_times": ["melt and quench of 2 cells with the learned potential PET-MAD, 64 runs (157 atoms): 1,968 to 5,883 s each on 4 vCPUs (AMD EPYC, Intel Xeon).", "r²SCAN relaxation, 127 runs (157 atoms): 94 to 970 s each on 16 vCPUs (AMD EPYC, Intel Xeon).", "HSE06 single point, 4 runs (157 atoms): 369 to 795 s each on 16 vCPUs (AMD EPYC, Intel Xeon)."]}